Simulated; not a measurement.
{"formula": "ScZr2P3", "space_group": "Pnma", "property": "electric field gradients and quadrupole couplings", "method": {"name": "r²SCAN", "program": "dft", "known_error": "In our tests on 74 crystals, 83 quadrupole couplings of various elements lay typically 10% from the measured ones, and within 25% four times in five, though small ones can be far off."}, "caution": "Some of these results are doubtful; see the notes after them.", "structure": {"cell": {"a": 7.487, "b": 5.298, "c": 11.223}, "sites": [["Sc", "4c", 0.1251, 0.25, 0.0825], ["Zr", "4c", 0.1239, 0.25, 0.7504], ["Zr", "4c", 0.1247, 0.25, 0.4172], ["P", "4c", 0.3737, 0.25, 0.9173], ["P", "4c", 0.3748, 0.25, 0.2499], ["P", "4c", 0.3751, 0.25, 0.583]], "relaxed_in": "r²SCAN", "starting_structure": "a calculated one from the Alexandria database"}, "values": {"sites": null}, "ground_state": {"method": "r²SCAN", "program": "dft", "energy_above_hull_meV_per_atom": 17, "magnetic_order": "none"}, "notes_on_the_results": {"notes": ["The gradients are for atoms at rest. Vzz is the tensor's principal value of largest size, in 10²¹ V/m², and η its asymmetry. C_Q is the size of eQVzz/h, for ⁴⁵Sc, which has spin 7/2 and Q = −220 mb (Stone, IAEA, INDC(NDS)-0833, 2021). A site's number counts its element's sites in the structure's order. None is given as a value, since a gradient at Sc didn't settle.", "The gradient at Sc didn't settle, since its Vzz of about −0.15 changes by 0.05 on a coarser mesh of k-points.", "Vzz at other sites: Zr1 −0.78, Zr2 −0.58, P1 −0.10, P2 +0.13, P3 −0.23. Vzz at Zr and P is unsure, since it changes much with the k-points.", "At another element's site that isn't called unsure, a coarser mesh of k-points may change the gradient by up to a quarter, or by 0.04 × 10²¹ V/m² where it is small."]}, "run_times": {"this_property": ["r²SCAN single point with electric field gradients, 2 runs (24 atoms): 15 s (210 k-points) and 19 s (420 k-points) on 16 vCPUs (AMD EPYC)."]}}